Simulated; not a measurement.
{"formula": "Hf2O(PO4)2", "space_group": "C2/m", "property": "effective masses", "method": {"name": "r²SCAN without spin–orbit coupling or phonons, as the bare bands' conductivity masses, averaged over each edge's carriers at 300 K", "program": "The DFT code and BoltzTraP2 26.3.1", "known_error": "We have no test on bands as narrow as its holes', whose masses depend strongly on the functional, and whose real carriers often hop as small polarons, while in our tests the electrons' masses of 12 semiconductors were 8% off HSE06's."}, "notes": ["A carrier's mass is the harmonic mean over directions.", "The distance to the next band is the least at one k-point, among the states within 0.1 eV of the edge.", "Coordinates of k are in the reciprocal axes of the conventional cell.", "The remaining notes are on the crystal's structure and ground state.", "The gap in r²SCAN is typically 20 to 30% too narrow, by our tests."], "structure": {"cell": {"a": 13.692, "b": 6.59, "c": 10.075, "beta": 131.69}, "sites": [["Hf", "4i", 0.0571, 0, 0.4028], ["Hf", "4i", 0.3158, 0, 0.8649], ["P", "4i", 0.1698, 0, 0.0427], ["P", "4i", 0.4075, 0, 0.6639], ["O", "4i", 0.0327, 0, 0.8566], ["O", "4i", 0.1142, 0, 0.6565], ["O", "4i", 0.2667, 0, 0.5963], ["O", "4i", 0.2732, 0, 0.025], ["O", "4i", 0.4847, 0, 0.8668], ["O", "8j", 0.0696, 0.3108, 0.3965], ["O", "8j", 0.1849, 0.1899, 0.1422]], "relaxed_in": "r²SCAN", "starting_structure": "a calculated one from the Materials Project"}, "values": {"electron_mass_mₑ": 1.8, "electron_masses_by_direction_mₑ": {"at 2° from the normal to the bc plane": 1.1, "along b": 1.3, "at 2° from c": 16}, "electron_density_of_states_mass_mₑ": 3.5, "effective_density_of_conduction_states_at_300_K_per_cm3": 1.6e+20, "conduction_bottom_at": "near k = (1, 0.44, −0.5)", "distance_to_the_next_conduction_band_eV": 0.16, "hole_mass_mₑ": 4.2, "hole_masses_by_direction_mₑ": {"along b": 1.8, "at 6° from a": 9.8, "at 6° from the normal to the ab plane": 18}, "hole_density_of_states_mass_mₑ": 6.8, "effective_density_of_valence_states_at_300_K_per_cm3": 4.4e+20, "valence_top_at": "near k = (0.76, 0, −0.14)", "distance_to_the_next_valence_band_eV": 0.0}, "ground_state": {"method": "r²SCAN", "program": "dft", "energy_above_hull_meV_per_atom": 0, "magnetic_order": "none"}, "run_times": {"this_property": ["r²SCAN single point with band energies, 5 runs (26 atoms, 36 k-points): from 12 s (bands at 50 k-points) to 29 s (bands at 320 k-points) on 16 vCPUs (AMD EPYC), summing to 1.9 min.", "r²SCAN single point with band energies (26 atoms, 36 k-points, bands at 1 k-point): 18 s on 4 vCPUs (AMD EPYC).", "BoltzTraP2, band interpolation and Boltzmann transport (26 atoms, 9 bands, 543 irreducible k-points): 8 s on 4 vCPUs (AMD EPYC).", "Together these used 32 vCPU-minutes."]}}